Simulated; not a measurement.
{"fragment": "WF3", "formula": "WF3", "face": "tetragonal WSi₂(112)", "about": "Part of a network of reactions for the thermal atomic layer deposition of WSi2 on itself. The slab was cut from the crystal at rev-vdW-DF2's lattice (a = 3.226, c = 7.858 Å), and is 8.4 Å thick, with its lowest 57% of atoms held and Si outermost. In rev-vdW-DF2 it had the lowest surface energy of 19 endings of 9 low-index faces that aren't polar, each in its smallest cell, at chemical potentials midway between those of the film's equilibria with its two neighbouring solids. In rev-vdW-DF2's tests of this slab with Cl, CO and an adatom, a finer k-mesh than the energies' moved an energy of adsorption by up to 0.005 eV (0.3%), a wider cell (where the site was the same) by 0.04 eV (2.4%), and more held layers by 0.09 eV (5.5%), where the percentages are of those energies' mean size. Its outer atoms shift off their symmetric places, in patterns that lie within 0.02 eV a cell of one another. The film is taken to be this form of the crystal, though it may grow in another, or be amorphous.", "method": "Plane-wave PAW DFT. rev-vdW-DF2 made the structures and vibrations, from starts that learned potentials proposed, and r²SCAN+rVV10, optB88-vdW and RPBE are single points on those structures. optB88-vdW is close kin to rev-vdW-DF2, so their agreement shows little, and RPBE has no dispersion, so it binds large fragments too weakly. A star marks what is adsorbed. Each fragment is alone in its cell on a clean face, where a film that grows is crowded and rough. Energies are electronic, with no zero-point energy unless they say so. The slab is W24Si60, with its lowest 48 atoms held, in a cell of 1.24 nm² by 25 Å, with a dipole correction. Its k-mesh is 2×2 shifted for structures and 3×3 for energies, which are extrapolated from a Gaussian smearing of 0.2 eV. Each energy had a search for lower electronic states. rev-vdW-DF2's also tested for a magnet, and the other methods have spin only where it found one. Free molecules and solids were relaxed in rev-vdW-DF2 too, in cells and meshes of their own, and each method has one cutoff for them and the slab. Atoms count as bonded within 1.22 times the sum of their covalent radii plus 0.1 Å, and hollows of different stacking aren't told apart. Wavenumbers are with the slab held still, so by the reduced mass the stretch of a bond to one of its atoms is too low, by up to about half where that atom is much the lighter.", "search": "The learned potential PET-MAD relaxed 112 starts, which were made by docking it at random sites. It then tried 64 changes to the lowest. Another learned potential relaxed 144 more starts. DFT relaxed 5 of the proposed structures.", "known_errors": ["Against 9 binding energies of H, O and small molecules on Ru, Rh and Ir, derived from measurements, the mean absolute error was 0.33 eV (29% of the mean size) in rev-vdW-DF2, 0.49 (43%) in r²SCAN+rVV10, 0.33 (29%) in optB88-vdW and 0.29 (25%) in RPBE. In rev-vdW-DF2, all of them were too strong. RPBE's error is mostly that of NH₃ and two alkanes, which it binds too weakly or not at all. In rev-vdW-DF2, 7 differences between them of over 0.2 eV (0.61 on average) were 25% off, and 100% had the right sign. So rev-vdW-DF2 missed our pass mark (0.2 eV and 25%, with differences under 50% off and 85% right in sign). Trends between faces are barely tested. No measured case had a halogen, a precursor or a large ligand, or was on Mo or a compound.", "In all 26 whole reactions that were checked against tabulated enthalpies (of metal halides, carbonyls and RuO₄), all four methods put the way from the gaseous precursor to the film too far uphill, by a mean 1.6 to 1.9 eV a molecule (47% to 57% of the mean size). Their spread doesn't show this error, and how it's shared among the steps is unknown.", "A random 75 early fragments were searched again, about three times as hard and from another seed. In rev-vdW-DF2 that found a state over 0.1 eV lower (3% of a mean formation energy) in 6 of them, by at most 0.8 eV. The larger ones among them had had about 50 to 65 starts on PET-MAD, where later ones have 112."], "first_starts_that_became_something_else_on_PET-MAD": {"WF2* + F*": 32, "WF* + 2 F*": 3}, "adsorption_energy_eV": {"reaction": "WF3(g) → WF3*", "unpaired_electrons_in_the_gas": 3, "rev-vdW-DF2": -4.04, "r²SCAN+rVV10": -4.08, "optB88-vdW": -3.92, "RPBE": -2.87, "range": "1.21 eV, 32% of their mean size (0.16 eV without RPBE)", "signs": "agree"}, "formation_energy_eV": {"reaction": "W(solid) + 3 HF(g) → WF3* + 1.5 H2(g)", "rev-vdW-DF2": -1.69, "r²SCAN+rVV10": -1.97, "optB88-vdW": -1.93, "RPBE": -1.05, "range": "0.92 eV, 55% of their mean size (0.28 eV without RPBE)", "signs": "agree"}, "desorption": {"about": "Whole, by detailed balance with an ideal gas, assuming that every collision sticks with no barrier, on 15 sites a nm². It may react sooner. The adsorbate's atoms vibrate harmonically on a rigid slab, with imaginary modes and those under 50 cm⁻¹ raised to that, which understates the entropy of what is loosely bound.", "°C": [200, 300, 400], "rev-vdW-DF2_zero_point_change_on_adsorbing_eV": 0.04, "free_energy_of_adsorption_at_10_Pa_eV": {"rev-vdW-DF2": [-2.58, -2.28, -2.0], "r²SCAN+rVV10": [-2.62, -2.33, -2.04], "optB88-vdW": [-2.46, -2.16, -1.88], "RPBE": [-1.41, -1.12, -0.83]}, "log10_rate_constant_per_s": {"rev-vdW-DF2": [-23.7, -16.4, -11.3], "r²SCAN+rVV10": [-24.2, -16.8, -11.6], "optB88-vdW": [-22.4, -15.4, -10.4], "RPBE": [-11.3, -6.2, -2.6], "range": [12.9, 10.6, 9.0], "range_without_RPBE": [1.8, 1.4, 1.2]}}, "in_rev-vdW-DF2": {"bonded": "W to 5 Si and 2 W; F to 1 Si (×2)", "bonds_to_the_slab_Å": {"W1–Si(s)": [2.51, 2.51, 2.66, 2.74, 2.76], "W1–W(s)": [3.3, 3.37], "F2–Si(s)": [1.76], "F4–Si(s)": [1.86]}, "own_bonds_Å": {"W1–F2": 2.3, "W1–F3": 1.88, "W1–F4": 2.12}, "bader_charge_e": -1.18, "bader_charges_e": {"W1": 1.06, "F2": -0.82, "F3": -0.6, "F4": -0.81}, "work_function_eV": {"clean": 4.63, "with_it": 5.09}, "d_band_centre_of_the_bonded_atoms_when_clean_eV": -0.31, "largest_move_of_a_slab_atom_Å": 0.27, "wavenumbers_cm-1": "80 97 136 138 169 177 226 242 310 400 451 627", "poses_and_their_eV_above_it_on_the_structures_mesh": [["W to 5 Si and 2 W; F to 1 Si (×2)", 0.0], ["W to 3 Si and 1 W", 0.21], ["W to 5 Si and 2 W", 0.43], ["W to 5 Si and 2 W; F to 1 W", 0.57]], "structure_Å": "W1 0.00 0.00 0.94; F2 -1.60 -1.59 1.38; F3 -0.04 -0.10 2.81; F4 1.44 1.46 1.46; Si(s) 0.04 0.11 -1.80; W(s) 2.46 -0.61 -1.18; W(s) -0.69 2.53 -1.19; Si(s) -1.65 -1.62 -0.38; Si(s) 1.70 1.75 -0.36; Si(s) 0.87 -2.17 0.03; Si(s) -2.17 0.88 0.03"}, "doubts": ["Some of these results are doubtful; see the notes after them."], "notes_on_the_results": {"doubts": ["In DFT 1 of its 5 starts didn't stay whole, and the lowest of those became WF* + 2 F*, so this minimum may be a high and short-lived one, whose energy is no guide to how strongly the face binds it."]}, "run_times": ["a search for a fragment's poses with the learned potential PET-MAD (88 atoms): 654 s on 16 vCPUs (AMD EPYC).", "relaxations with a learned potential, and not DFT (88 atoms): 17 s on one shared H100.", "rev-vdW-DF2 relaxation of a slab, 6 runs (84 to 88 atoms): 26 to 248 s each on 16 vCPUs (AMD EPYC).", "rev-vdW-DF2 single point on a slab, with a search for lower electronic states, 3 runs (84 to 88 atoms): 16 to 294 s each on 16 vCPUs (AMD EPYC).", "r²SCAN+rVV10 single point on a slab, with a search for lower electronic states, 2 runs (84 to 88 atoms): 82 to 125 s each on 16 vCPUs (AMD EPYC).", "optB88-vdW single point on a slab, with a search for lower electronic states, 2 runs (84 to 88 atoms): 29 to 55 s each on 16 vCPUs (AMD EPYC).", "RPBE single point on a slab, with a search for lower electronic states, 2 runs (84 to 88 atoms): 19 to 44 s each on 16 vCPUs (AMD EPYC).", "rev-vdW-DF2 force constants of an adsorbate by finite differences in the DFT code (88 atoms): 325 s on 16 vCPUs (AMD EPYC)."]}